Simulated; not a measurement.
{"formula": "SrAg2Se2", "space_group": "R-3m", "property": "effective masses", "method": {"name": "r²SCAN without spin–orbit coupling or phonons, as the bare bands' conductivity masses, averaged over each edge's carriers at 300 K", "program": "The DFT code and BoltzTraP2 26.3.1"}, "notes": ["A carrier's mass is the harmonic mean over directions.", "The distance to the next band is the least at one k-point, among the states within 0.1 eV of the edge.", "Spin–orbit coupling splits a degenerate valence top, and can make the holes' density-of-states mass lighter.", "The remaining notes are on the crystal's structure and ground state.", "r²SCAN puts Cu's and Ag's filled d levels too high, so such a compound's gap is typically 0.6 to 1.1 eV too narrow, and can close."], "caution": "Some of these results are doubtful; see the notes after them.", "values": {"electron_mass_mₑ": 0.12, "electron_masses_by_direction_mₑ": {"in the ab plane": 0.11, "along c": 0.14}, "electron_density_of_states_mass_mₑ": 0.11, "effective_density_of_conduction_states_at_300_K_per_cm3": 8.9e+17, "conduction_bottom_at": "Γ", "distance_to_the_next_conduction_band_eV": 2.88, "hole_mass_mₑ": 0.41, "hole_masses_by_direction_mₑ": {"in the ab plane": 0.3, "along c": 1.6}, "hole_density_of_states_mass_mₑ": 1.1, "effective_density_of_valence_states_at_300_K_per_cm3": 3e+19, "valence_top_at": "Γ", "distance_to_the_next_valence_band_eV": 0.0}, "structure": {"cell": {"a": 4.336, "c": 22.178}, "sites": [["Ag", "6c", 0, 0, 0.2041], ["Sr", "3a", 0, 0, 0], ["Se", "6c", 0, 0, 0.4153]], "relaxed_in": "r²SCAN", "starting_structure": "a calculated one from the Alexandria database"}, "ground_state": {"method": "r²SCAN", "program": "dft", "energy_above_hull_meV_per_atom": 70, "magnetic_order": "none"}, "notes_on_the_results": {"notes": ["Two bands meet at the valence top, to within 5 meV.", "The gap of these bands, 0.38 eV, is well under HSE06's with spin–orbit coupling, 0.77, so a light band's mass is probably too light.", "The remaining notes are on the crystal's structure and ground state.", "Another structure of this formula, one from OQMD in space group P-3m1, lies 69 meV per atom below the crystal."], "on_the_method": {"known_error": "These bands' gap is far from HSE06's, which our tests don't cover, and a light band's mass can then be off by a factor of two or more."}}, "run_times": {"this_property": ["r²SCAN single point with band energies, 6 runs (5 atoms, 196 k-points): from 11 s (bands at 58 k-points) to 20 s (bands at 320 k-points) on 4 vCPUs (AMD EPYC), summing to 85 s.", "BoltzTraP2, band interpolation and Boltzmann transport (5 atoms, 3 bands, 702 irreducible k-points): 34 s on 4 vCPUs (AMD EPYC).", "Together these used 7.9 vCPU-minutes."]}}